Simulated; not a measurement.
{"formula": "C7H5BF2O3", "space_group": "P2_1/c", "property": "orbital make-up of the electronic states", "method": {"name": "r²SCAN+rVV10, with Löwdin's projections of the states", "program": "our DFT code", "known_error": "In our tests on 61 crystals, our DFT code and VASP agreed within 0.05 eV on a centre and 1 point on a share nine times in ten, but another choice of orbitals often changes a share by 10 to 60% of itself, and typically moves a centre by 0.1 eV, or by 0.3 for an early metal's d and 0.7 for a metal's p."}, "notes": ["Our DFT code projects the states on free atoms' orbitals, made orthogonal by Löwdin's method, and our own script averages over energy, so counts and shares are approximate.", "A shell's centre is the mean energy of the middle 80% of its filled states, over all its element's atoms, and its marks are the means around their 10% and 90% points. Its count includes its share of the bonds, so a formally empty shell has one too.", "What a shell has below the lowest energy that is counted, as in the 2s bands of N, O and F, is left out, so its count can be short.", "Energies are from the valence-band top, and states are counted down to −12 eV. A shell may have gaps between its marks, so its centre is a mean and needn't be a level. Weight in a distant band can pull a mark far out, and the centre too.", "The shares of the highest filled and the lowest empty state are means over any states that are degenerate with them. Those within 0.3 eV can differ, since a flatter band nearby can outweigh that state.", "The rest of the states lies in shells that aren't named, such as most elements' outer s, or in no orbital, as between the atoms.", "The remaining notes are on the crystal's structure and ground state.", "In a crystal of molecules, the gap in r²SCAN+rVV10 was typically 35 to 45% narrower than by G₀W₀ in our tests."], "values": {"filled_shells": {"C 2p": {"electrons_per_atom": 2.6, "centre_eV": -4.95, "lower_mark_eV": -9.8, "upper_mark_eV": -0.7}, "H 1s": {"electrons_per_atom": 0.6, "centre_eV": -6.09, "lower_mark_eV": -9.7, "upper_mark_eV": -2.1}, "B 2p": {"electrons_per_atom": 1.3, "centre_eV": -4.9, "lower_mark_eV": -8.6, "upper_mark_eV": -2.6}, "O 2p": {"electrons_per_atom": 4.8, "centre_eV": -3.92, "lower_mark_eV": -8.0, "upper_mark_eV": -1.1}, "F 2p": {"electrons_per_atom": 5.2, "centre_eV": -5.86, "lower_mark_eV": -9.1, "upper_mark_eV": -2.9}}, "shares_within_0.3_eV_of_the_valence_band_top_percent": {"C 2p": 82, "F 2p": 14, "O 2p": 3, "the rest": 1}, "shares_within_0.3_eV_of_the_conduction_band_bottom_percent": {"C 2p": 71, "O 2p": 21, "B 2p": 3, "F 2p": 2, "the rest": 3}, "shares_of_the_highest_filled_state_percent": {"C 2p": 81, "F 2p": 14, "O 2p": 3, "the rest": 1}, "shares_of_the_lowest_empty_state_percent": {"C 2p": 71, "O 2p": 21, "B 2p": 3, "F 2p": 2, "the rest": 3}}, "structure": {"cell": {"a": 7.541, "b": 9.761, "c": 9.545, "beta": 92.34}, "sites": [["C", "4e", 0.1482, 0.1432, 0.3707], ["C", "4e", 0.1513, 0.002, 0.3739], ["C", "4e", 0.2364, 0.2197, 0.4768], ["C", "4e", 0.2368, 0.1308, 0.9737], ["C", "4e", 0.2406, 0.5705, 0.9831], ["C", "4e", 0.3272, 0.1487, 0.5842], ["C", "4e", 0.3287, 0.0067, 0.5862], ["H", "4e", 0.0768, 0.1982, 0.2874], ["H", "4e", 0.0816, 0.5554, 0.7916], ["H", "4e", 0.1869, 0.6044, 0.3699], ["H", "4e", 0.2687, 0.7346, 0.6905], ["H", "4e", 0.3062, 0.0765, 0.0611], ["B", "4e", 0.2352, 0.7322, 0.9851], ["O", "4e", 0.1631, 0.066, 0.8781], ["O", "4e", 0.1944, 0.7053, 0.36], ["O", "4e", 0.266, 0.6884, 0.5998], ["F", "4e", 0.4184, 0.216, 0.6854], ["F", "4e", 0.4242, 0.5539, 0.1903]], "relaxed_in": "r²SCAN+rVV10", "starting_structure": "a measured one from the Crystallography Open Database"}, "ground_state": {"method": "r²SCAN+rVV10", "program": "our DFT code", "energy_above_hull_meV_per_atom": 339, "magnetic_order": "none"}, "notes_on_the_results": {"notes": ["The remaining notes are on the crystal's structure and ground state.", "Its volume ends 8% smaller than in the measured structure from which it began. The calculation leaves out thermal and zero-point expansion."]}, "run_times": {"this_property": ["Our DFT code, r²SCAN+rVV10 single point with density of states (72 atoms, 36 k-points, 288-point k-mesh for the density of states): 4.5 min on 16 vCPUs (Intel Xeon)."]}}